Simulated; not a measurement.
{"formula": "CeFeGeH2", "space_group": "P6_3/mmc", "property": "magnetocrystalline anisotropy and orbital moments", "method": {"name": "r²SCAN with spin–orbit coupling, by second variation with a local stand-in for r²SCAN's exchange–correlation kernel in the spins' response", "program": "dft", "known_error": "Our tests hardly cover such a crystal, and so don't give its error."}, "notes": ["None of the figures below is given as a value, since its Ce has a 4f moment, which semilocal functionals spread into a band, so that in our tests on CeRh₃B₂ and CePd₂Al₃, of three such metals, PBE's easy direction was wrong.", "The finest k-mesh has 1,800 points, with 147 empty bands and a smearing of 0.1 eV.", "The remaining notes are on the crystal's structure and ground state.", "r²SCAN leaves the 4f electron of trivalent Ce at the Fermi level, which can make an insulator a metal. A partly filled 4f shell has several states in r²SCAN, and a calculation can end in one that is up to 0.1 eV per atom above the lowest.", "r²SCAN can give a metal moments that are too large, or that the real one lacks, and can choose the wrong order."], "caution": "The crystal's structure or ground state is in some doubt; see the notes after the results.", "structure": {"cell": {"a": 4.177, "c": 8.656}, "sites": [["Ce", "2a", 0, 0, 0], ["Fe", "2c", "1/3", "2/3", 0.25], ["Ge", "2d", "1/3", "2/3", 0.75], ["H", "4f", "1/3", "2/3", 0.0616]], "relaxed_in": "r²SCAN", "starting_structure": "a calculated one, made by putting other elements into a structure from the Materials Project or the Crystallography Open Database and relaxing it with the learned potential PET-OMat"}, "values": {"anisotropy_constant_MJ_per_m3": null}, "ground_state": {"method": "r²SCAN", "program": "dft", "energy_above_hull_meV_per_atom": 34, "magnetic_order": "antiferromagnetic"}, "notes_on_the_results": {"notes": ["Spin–orbit coupling is added to the collinear state by second variation. In r²SCAN the spin moments within atomic spheres are Ce ±0.85, Fe ±1.83 μB. The magnetic atoms are taken to be those of Ce and Fe.", "The easiest direction comes out as c. Spins along a cost 0.0088 meV per magnetic atom more, and along [120], the hardest, 0.1057. The barrier between the first two is K = 0.043 MJ/m³, to within about 0.025 from the k-points and their smearing. The order has less symmetry than the crystal, and this is for the domain whose spins are reversed by the shortest step along [110] and kept by that along a.", "Orbital moments within atomic spheres, in second variation, with the spins along c and then along a, and positive where parallel to the atom's spin: Ce −0.203 and −0.194; Fe 0.079 and 0.067 μB.", "In the calculated order, Fe spins are opposed in 2/3 of the Fe–Fe pairs at 4.18 Å and in 2/3 at 4.95 Å. In the calculated order, Ce spins are opposed in 2/3 of the Ce–Ce pairs at 4.18 Å and in none at 4.33 Å. The real crystal's pattern can be another.", "The remaining notes are on the crystal's structure and ground state.", "In its magnetic order, a distortion strains the crystal by up to 1.0% and shifts atoms by up to 0.06 Å, which is averaged out in the structure that is given."]}, "run_times": {"this_property": ["r²SCAN single point with force-theorem magnetic anisotropy, 2 runs (20 atoms, 225 k-points, spin-polarised): 49 s and 3.1 min (1,800-point k-mesh for the non-self-consistent bands) on 16 vCPUs (AMD EPYC).", "pymatgen, Ewald sums of magnetic dipoles: 1 s on 4 vCPUs (AMD EPYC).", "Together these used 63 vCPU-minutes."]}}